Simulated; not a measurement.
{"property": "capture of carriers at a defect's level", "host": "orthorhombic Si₂N₂O", "formula": "Si2N2O", "space_group": "Cmc2_1", "defect": "Cr on a site of Si", "symbol": "Cr_Si", "level": "(+1/0)", "series": ["Capture at the levels of Cr_Si in orthorhombic Si₂N₂O", "Capture at the (+1/0) level of Cr_Si in orthorhombic Si₂N₂O, alone and with a neighbouring defect", "Capture at the (+1/0) level of defects on a site of Si in orthorhombic Si₂N₂O", "Capture at the (+1/0) level of Cr on a cation's site, in several hosts"], "method": "Every value is calculated by DFT, and not measured, in our plane-wave PAW DFT code. Each is under its method's name: the screened hybrid HSE06; DD-r²SCAN, which is r²SCAN with a share of 1/ε∞ = 0.311 of unscreened exact exchange; the middle-range hybrid HISS; or plain r²SCAN, whose gap is too narrow. The cell has 160 sites, on r²SCAN's lattice, with one mean-value k-point and smooth cutoffs centred on 510 eV (HSE06 and HISS) and 540 eV (DD-r²SCAN and r²SCAN). Each charge's start came from a search of many sites, shapes and spins in r²SCAN and HSE06. HSE06 relaxed those starts. To find two states that a downhill path joins, one charge's structure is then given the other charge and relaxed. Each method relaxed both states at those spins, and followed each along the line through the minima, with closed shells kept unpolarised. Lower electronic states were searched for at both minima's structures, and not at the other points. The points take a looser SCF tolerance than the default, which moved a test's energy by under 0.2 meV. Where the carrier leaves its orbital on the defect, the difference of the two curves is extended as a straight line. Levels have Kumagai and Oba's correction (Phys. Rev. B 89, 195205), and count from that method's own band edges. The ions beyond the cell are added, as a second vibration that a point charge displaces, to the relaxation energies, Huang–Rhys factors, light, barriers and cross-sections. Cross-sections follow Alkauskas, Yan and Van de Walle (Phys. Rev. B 90, 075202), on each method's anharmonic curves. All take HSE06's electron–phonon coupling with the bands within 26 meV of the edge, uncorrected for the cell's charge, and a point charge's Sommerfeld factor at HSE06's harmonic mean mass. That analysis is by our own code. There is no spin–orbit coupling, dispersion term, vibrational entropy or narrowing of the gap by vibrations.", "lab_check": {"result": "This kind missed most of the marks that were set before it was compared with measurements. Only its levels passed. The figures are HSE06's, mostly for Si, Ge and GaN, and no gate oxide or silicon nitride was checked.", "levels": "Passed in HSE06 and DD-r²SCAN, and missed in the other two. 55 of 57 were found, and missed by 0.13 eV on average (10% of the gap), and by up to 0.67. DD-r²SCAN's missed by 0.13, HISS's by 0.18 and r²SCAN's by 0.28. Differences within a host missed by 0.14 eV, which is 90% of their mean size, though those over 0.2 eV had the right sign in 93% of pairs. The only three in oxides (Ga₂O₃ and ZnO) were all about 0.4 eV too shallow (34 to 71% of their depth). HSE06's gaps of GaN and AlN are 8% too narrow, and the other hybrids' 5 to 16% too wide. Oxides' gaps may be further off.", "relaxation_energies": "Missed. 20 were too large by 0.17 eV on average (53% of the measured mean), as an offset and not a factor, and the other hybrids' were larger still. In GaN about 0.07 eV of that comes from how the measured ones are defined. Changes within a host were good to 28%, and those over 0.1 eV had the right sign in 96% of pairs. Ten phonon energies were 37% too low, largely as they leave out the ions beyond the cell.", "light": "Missed. All 16 energies were too low, by 0.45 eV on average (17%; DD-r²SCAN's missed by 12% and HISS's by 11%) and by up to 1.3 in ZnO, though changes over 0.2 eV within a host all had the right sign. Ten widths in GaN were within 11% on average, but their order was unreliable.", "cross_sections": "Missed badly. 30 of 44 got a value. The 16 that release under three times their relaxation energy were off by a median factor of 10, and by up to 10⁵. The other 14 were off by a median factor of about 6,000, and by up to 10¹⁰ or more, nearly all too low, as were all 7 at attractive centres.", "barriers": "Missed. The cross-sections' own had a value for only 11, which missed by 0.02 eV on average, or as much as their size. Of the 16 classical barriers on the curves, 8 were under 0.1 eV, and the rest were 0.12 to 2.3 eV. So a high barrier or a small cross-section here doesn't show that the real capture is slow."}, "known_error": "A random sample, of 69 levels of 25 defects, was repeated in HSE06 in a cell about twice as large, at one k-point. In gaps over 2 eV the levels moved by 0.3% of the gap on average, the relaxation energies by 1.5% of their mean and the barriers by 5% of theirs. In narrower gaps those were 1.3%, 7% and 27%, the last mostly in a few cases. Cross-sections typically moved under twofold, but at worst by over 10⁵ (in Ge). By the later, fuller set of those repeats, about one in nine distances between the minima, and one in seven Huang–Rhys factors, moved by 10% or more. Searching 26 crossings in all coordinates changed their barriers by about 20% of their mean, and lowered 5 by over 0.1 eV. In a small cell, VASP's HSE06 repeated 172 sums of the two relaxation energies to 0.3% of their mean in the wider gaps, and to 0.5% in the narrower. In one more it ended in another electronic state, and was 55% higher. A barrier that rests on an extended curve is rough. Searching 47 defects again, with three times the random moves, found a state that was over 0.1 eV lower at 5 of their 154 stable charges (3%), all in oxides.", "definitions": "Q is the mass-weighted distance along the straight line from the higher charge's minimum (x = 0) to the lower's (x = 1). A charge's relaxation energy is its energy at the other's structure above its own minimum. Its phonon energy is from the cell's curvature along Q about that minimum, and its Huang–Rhys factor counts the phonons in its relaxation. A barrier on the curves is the least classical energy at which the two states meet, with the carrier at its band's edge. Tunnelling or a crossing off the line can make a real activation energy far lower, and a repulsive centre's field adds to it. Marcus's is (released − λ)²/4λ, for the mean relaxation energy λ, where the two are within twofold. A capture is inverted if it releases more than the final charge's relaxation energy. Light's energies are vertical ones, between the level and that band's edge. They're given where they lie in the gap and both charges keep the carrier on the defect, and don't show that it glows. A width is at half height, for a Gaussian. It takes one vibration along the line for all those in the cell, and so is narrower than they would give wherever soft and stiff ones both take part. A cross-section is for direct capture by many phonons alone, into one final structure, and is the coefficient over √(3kT/m), with the density-of-states mass. It leaves out capture through excited or hydrogen-like states, other vibrations, Auger capture and light, so a real one can be far larger. The carrier is taken to be in its band, though many oxides trap holes by themselves. A host's atom between the sites, with an empty site beside it, has sometimes just swung aside by about 1 Å, with its bonds whole. A small v is a vacancy.", "band_gap_eV": {"HSE06": 6.6, "DD-r²SCAN": 8.05, "HISS": 7.43, "r²SCAN": 5.63}, "level_above_valence_band_eV": {"HSE06": 0.77, "DD-r²SCAN": 1.09, "HISS": 0.79, "r²SCAN": 0.59}, "distance_between_the_minima_u½Å": {"HSE06": 1.2, "DD-r²SCAN": 1.13, "HISS": 1.19, "r²SCAN": 1.14}, "longest_move_of_an_atom_Å": {"HSE06": 0.12, "DD-r²SCAN": 0.11, "HISS": 0.12, "r²SCAN": 0.12}, "part_of_each_relaxation_energy_from_ions_beyond_the_cell_eV": 0.24, "states": [{"charge": 1, "net_spin_μB": 1, "structure_in_HSE06": "One Cr lies on a 4-fold site of Si, with 1 O at 1.70 Å and 3 N at 1.75 to 1.77 Å.", "relaxation_energy_eV": {"HSE06": 0.8, "DD-r²SCAN": 0.78, "HISS": 0.85, "r²SCAN": 0.69}, "phonon_energy_meV": {"HSE06": 58, "DD-r²SCAN": 62, "HISS": 62, "r²SCAN": 55}, "Huang_Rhys_factor": {"HSE06": 11.0, "DD-r²SCAN": 11.0, "HISS": 12.0, "r²SCAN": 9.9}}, {"charge": 0, "net_spin_μB": 2, "structure_in_HSE06": "One Cr lies on a 4-fold site of Si, with 1 O at 1.73 Å and 3 N at 1.82 to 1.84 Å.", "relaxation_energy_eV": {"HSE06": 0.85, "DD-r²SCAN": 0.89, "HISS": 0.94, "r²SCAN": 0.76}, "phonon_energy_meV": {"HSE06": 60, "DD-r²SCAN": 65, "HISS": 64, "r²SCAN": 57}, "Huang_Rhys_factor": {"HSE06": 12.0, "DD-r²SCAN": 12.0, "HISS": 13.0, "r²SCAN": 11.0}}], "electron_capture": {"reaction": "Cr_Si(+1) + e⁻ → Cr_Si(0)", "centre": "attractive", "energy_released_eV": {"HSE06": 5.82, "DD-r²SCAN": 6.96, "HISS": 6.64, "r²SCAN": 5.04}, "barrier_on_the_curves_eV": {"HSE06": "over 2.5", "DD-r²SCAN": "over 2.5", "HISS": "over 2.5", "r²SCAN": "over 2.5"}, "Marcus's_barrier_eV": {"HSE06": "over 2.5", "DD-r²SCAN": "over 2.5", "HISS": "over 2.5", "r²SCAN": "over 2.5"}, "emitted_light_eV": {"HSE06": 4.97, "DD-r²SCAN": 6.07, "HISS": 5.71, "r²SCAN": 4.27}, "its_width_at_0_K_eV": {"HSE06": 0.62, "DD-r²SCAN": 0.65, "HISS": 0.66, "r²SCAN": 0.59}, "absorbed_light_that_frees_the_carrier_eV": {"DD-r²SCAN": 7.74}, "doubts_on_the_cross_section": "In HSE06 the capture releases over three times its relaxation energy, where one vibration gives far too little, and other routes usually take over. An attractive centre often captures much faster through its hydrogen-like states.", "direct_multiphonon_cross_section_at_300_K_cm²": {"HSE06": "under 1e-24", "DD-r²SCAN": "under 1e-24", "HISS": "under 1e-24", "r²SCAN": "under 1e-24"}, "in_HSE06": {"coupling_eV_per_u½Å": 0.02, "coupling_taken_at": "Cr_Si(0)", "Sommerfeld_factor_at_300_K": 18.0}}, "hole_capture": {"reaction": "Cr_Si(0) + h⁺ → Cr_Si(+1)", "centre": "neutral", "energy_released_eV": {"HSE06": 0.77, "DD-r²SCAN": 1.09, "HISS": 0.79, "r²SCAN": 0.59}, "barrier_on_the_curves_eV": {"HSE06": 0.0, "DD-r²SCAN": 0.04, "HISS": 0.0, "r²SCAN": 0.0}, "Marcus's_barrier_eV": {"HSE06": 0.0, "DD-r²SCAN": 0.02, "HISS": 0.0, "r²SCAN": 0.01}, "emitted_light_eV": {"DD-r²SCAN": 0.3}, "absorbed_light_that_frees_the_carrier_eV": {"HSE06": 1.63, "DD-r²SCAN": 1.97, "HISS": 1.72, "r²SCAN": 1.36}, "direct_multiphonon_cross_section_at_300_K_cm²": {"HSE06": 2.1e-16, "DD-r²SCAN": 1.1e-16, "HISS": 2e-16, "r²SCAN": 1.9e-16}, "its_range_among_the_hybrids_in_decades": 0.3, "in_HSE06": {"coupling_eV_per_u½Å": 0.0063, "coupling_taken_at": "Cr_Si(+1)", "Sommerfeld_factor_at_300_K": 1.0, "coefficient_at_300_K_cm³_per_s": 1.6e-09, "cross_section_cm²": {"150 K": 3.1e-16, "450 K": 1.6e-16}, "its_activation_energy_near_300_K_eV": -0.02}}, "agreement_between_methods": {"the_level_lies": {"in the gap's lower half": "HSE06, DD-r²SCAN, HISS and r²SCAN"}, "the_lower_barrier_on_the_curves_is": {"the hole's": "HSE06, DD-r²SCAN, HISS and r²SCAN"}, "the_electron's_capture_is": {"inverted": "HSE06, DD-r²SCAN, HISS and r²SCAN"}, "the_hole's_capture_is": {"not inverted": "HSE06, HISS and r²SCAN", "inverted": "DD-r²SCAN"}, "range_of_λ_among_the_hybrids_as_percent_of_its_mean": 8}, "atoms_in_HSE06": {"orbital_that_takes_the_carrier": "By Löwdin's projections at x = 0.5 and one k-point, which can make like atoms differ, it has 52% on Cr1 (mostly d), 18% on N1 (mostly p), 10% on N3 (mostly p) and 5% on N2 (mostly p), and 1% on the half of the atoms that is furthest from the defect.", "bonds_and_near_distances_that_change_most_Å_from_+1_to_0": ["N1–Cr1 1.745 → 1.827", "N3–Cr1 1.765 → 1.836", "N1–Si2 1.775 → 1.711", "Si3–N1 1.775 → 1.715", "N2–Cr1 1.765 → 1.817", "Si1–N3 1.762 → 1.714"], "columns": "atom | place at x = 0, in Å from the defect's middle | move to x = 1, in Å | moments at x = 0 and 1, in μB | Bader charges likewise", "nearest_atoms": ["Cr1 | 0.00 0.00 0.00 | 0.06 0.03 0.00 | 1.06 1.82 | 2.00 1.94", "O1 | 1.65 0.36 0.21 | 0.07 0.06 0.08 | 0.02 0.03 | -1.31 -1.40", "N1 | -0.40 -0.20 -1.69 | -0.01 0.00 -0.06 | -0.07 0.03 | -1.81 -2.06", "N2 | -0.99 1.24 0.77 | -0.05 0.02 0.01 | 0.00 0.01 | -1.91 -2.05", "N3 | -0.43 -1.54 0.75 | 0.04 -0.04 0.01 | -0.02 0.03 | -1.88 -2.06", "Si1 | 0.01 -1.69 2.45 | -0.01 0.00 -0.02 | 0.00 0.01 | 3.23 3.23", "Si2 | -1.33 1.10 -2.46 | 0.01 -0.03 0.01 | 0.00 0.01 | 3.23 3.24", "Si3 | 0.02 -1.75 -2.46 | -0.02 0.04 0.01 | 0.00 0.01 | 3.23 3.24", "N4 | 4.12 1.21 0.75 | 0.07 -0.01 -0.01 | 0.00 0.00 | -2.38 -2.39"]}, "curves_in_HSE06": {"columns": "x | Q in u½Å | the cell's energy in eV above its own minimum, of Cr_Si(+1) | of Cr_Si(0). Brackets mark a point that the curve leaves out, as one charge's electrons are changing their state there or before it, and a dash one that wasn't obtained.", "points": ["-2.06 | -2.46 | 2.606 | 5.838", "-1.52 | -1.82 | 1.405 | 3.952", "-1.01 | -1.20 | 0.605 | 2.488", "-0.49 | -0.59 | 0.144 | 1.374", "0.00 | 0.00 | 0.000 | 0.613", "0.25 | 0.30 | 0.036 | 0.344", "0.50 | 0.60 | 0.142 | 0.153", "0.75 | 0.90 | 0.317 | 0.038", "1.00 | 1.20 | 0.556 | 0.000", "1.48 | 1.77 | (1.138) | 0.139", "2.00 | 2.39 | – | 0.598", "2.53 | 3.02 | – | 1.398", "3.09 | 3.69 | – | 2.597"]}, "host_crystal": {"primitive_cell_Å": ["0.0000 0.0000 4.8559", "4.4423 2.7505 0.0000", "-4.4423 2.7505 0.0000"], "supercell_matrix": [[-2, 2, 1], [-2, -2, -1], [0, -2, 1]], "nearest_image_Å": 13.5, "means_over_directions_in_r²SCAN": {"optical_permittivity": 3.21, "static_permittivity": 5.98, "mean_longitudinal_optical_phonon_meV": 130}, "masses_of_one_band_and_valley_in_HSE06": {"electron": {"density_of_states": 0.46, "harmonic_mean": 0.46}, "hole": {"density_of_states": 2.3, "harmonic_mean": 2.3}}}, "run_times": ["HSE06 relaxation and search for lower electronic states in our DFT code, 3 runs (160 atoms): 23 to 28 s each on one H100.", "HSE06 in our DFT code: both charges' relaxations, the points of both curves, and the searches for lower electronic states (160 atoms): 203 s on one H100.", "HSE06 relaxation of the perfect supercell, and band edges in the primitive cell, in our DFT code (160 atoms): 15 s on one H200.", "HSE06 electron–phonon couplings with the band edges in our DFT code (160 atoms): 158 s on one H100.", "DD-r²SCAN in our DFT code: both charges' relaxations, the points of both curves, and the searches for lower electronic states (160 atoms): 294 s on one H100.", "DD-r²SCAN relaxation of the perfect supercell, and band edges in the primitive cell, in our DFT code (160 atoms): 26 s on one H200.", "HISS in our DFT code: both charges' relaxations, the points of both curves, and the searches for lower electronic states (160 atoms): 246 s on one H100.", "HISS relaxation of the perfect supercell, and band edges in the primitive cell, in our DFT code (160 atoms): 36 s on one H200.", "r²SCAN in our DFT code: both charges' relaxations, the points of both curves, and the searches for lower electronic states (160 atoms): 505 s on 32 vCPUs (AMD EPYC).", "r²SCAN relaxation of the perfect supercell, and band edges in the primitive cell, in our DFT code (160 atoms): 18 s on 32 vCPUs (AMD EPYC)."]}